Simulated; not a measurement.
{"property": "adsorption energy", "adsorbate": "GaEt3", "adsorbate_name": "triethylgallium", "adsorbate_formula": "C6H15Ga", "surface": "bare Cu₂O(111)", "series": ["Adsorption of GaEt3 on bare oxides, changing the oxide"], "definition": "The energy of the slab with one adsorbate, less those of the relaxed clean slab and the free adsorbate, so that a negative one means binding. It has no zero-point, thermal or spin–orbit term.", "method": "Plane-wave PAW DFT, with a dipole correction and Gaussian smearing of 0.01 eV, extrapolated to none. r²SCAN+rVV10 relaxed the slabs at a cutoff of 570 eV with the Γ point. rev-vdW-DF2, RPBE-D3, HSE06-D3 and ωB97M-V are self-consistent single points on those structures, at 510 eV (570 for ωB97M-V). D3 is the dftd3 library's, with zero damping for RPBE and Becke–Johnson damping for HSE06. The free adsorbate is in a box, at Γ, relaxed from a conformer that the learned potential OrbMol chose. The DFT code's cutoffs are the middle of a smooth edge, and its single points have its search for lower electronic states. The slab's runs have no spin, and that with the adsorbate was tested for a magnetic state.", "slab": "The slab was cut from the bulk crystal, with 4 trilayers, of which the lowest 2 are held. Its back is bare and relaxed. Its cell has 32 O and 64 Cu, and one adsorbate on one side, which is 0.81 per nm².", "search": "The learned potential PET-MAD with D3 and another learned potential proposed poses from 240 starts and 48 further moves. DFT took a few steps in 12 trials, and went on to relax 5. The search was for the whole molecule, and didn't look for its reactions, whose products may lie much lower. Starts were put in contact, so a barrier may lie between the gas and a structure here.", "known_errors": "Against 25 measured energies of small molecules on bare MgO, TiO₂ and ZnO, r²SCAN+rVV10 passed our check. It missed them by 0.12 eV on average (20% of their mean), always binding too strongly, and changes between like cases by 0.08 eV (23%). The other methods' errors in the energies were 9% in rev-vdW-DF2, 17% in RPBE-D3, 24% in HSE06-D3 and 19% in ωB97M-V. None of those adsorbates had Ga, so this case counts as unchecked. In 76 adsorptions of molecules on silicon and, less often, its oxide and nitride, mostly weak ones, the mean differences from our values corrected to CCSD(T) were 8% (0.05 eV) for r²SCAN+rVV10, 10% for rev-vdW-DF2, 12% for ωB97M-V, 15% for RPBE-D3 and 17% for HSE06-D3. In 70 random cases, two searches that were at least as thorough as this one differed by over 0.05 eV in five (by up to 1.2 eV, or about 50%), and in a sixth only one of them found a minimum with the molecule whole. So a lower structure is missed in a few per cent or more. In 25 cases, 1.3 to 2 times the area moved the energy by 0.02 eV on average (1%), and 0.19 at most. In 27 cases on nine crystalline faces, a slab half as thick again moved it by 0.01 eV on average (1%) and 0.08 at most, but on rutile TiO₂(110) the thickness moved it by up to 0.3 eV (12%).", "notes": ["This is the stoichiometric face, whose singly bonded Cu have sunk sideways, 1.6 Å from their sites, and move easily. A face without them may be more stable, and wasn't tried.", "Relaxed again without the adsorbate, the slab ended 0.12 eV below its first form in r²SCAN+rVV10, and the energies count from that lower one. The search was then made again on the lowered slab, and its counts are of that second one."], "doubts": ["Some of these results are doubtful; see the notes after them."], "adsorption_energy_eV": {"r²SCAN+rVV10": -2.05, "rev-vdW-DF2": -1.61, "RPBE-D3": -2.14, "HSE06-D3": -2.22, "ωB97M-V": -2.09}, "agreement": "The 5 functionals agree on the sign. They span 0.61 eV, or 30% of r²SCAN+rVV10's value.", "lower_product_from_another_start": {"about": "So in r²SCAN+rVV10 the whole adsorbate is at best metastable. The barrier to this wasn't calculated and may be high, and other products may lie lower.", "binding": "It is split into C4H10Ga (bonded to the surface's O) and C2H5CuO (with CuO from the slab, with no bond to the surface). Within the adsorbate 1 Ga–C bond opened. Within the slab 3 Cu–O bonds opened.", "energy_from_the_same_zero_eV": {"r²SCAN+rVV10": -2.88, "rev-vdW-DF2": -2.51, "RPBE-D3": -3.32, "HSE06-D3": -3.03, "ωB97M-V": -2.54}}, "in_r²SCAN+rVV10": {"geometry": {"about": "A bond here is a distance within 0.4 Å of the sum of two covalent radii, or 0.3 Å with H.", "binding": "1 of its C is bonded to 1 Cu of the surface; its Ga is bonded to 1 Cu and 1 O of the surface.", "bonds_to_the_surface": {"adsorbate C (which had bonds to 1 C, 2 H and 1 Ga) to surface Cu (which had bonds to 1 O)": {"ang": [1.97], "bond_index_ICOBI": [0.4]}, "adsorbate Ga (which had bonds to 3 C) to surface Cu (which had bonds to 1 O)": {"ang": [2.62], "bond_index_ICOBI": [0.25]}, "adsorbate Ga (which had bonds to 3 C) to surface O (which had bonds to 3 Cu)": {"ang": [2.05], "bond_index_ICOBI": [0.46]}}, "height_of_its_lowest_Ga_over_the_outermost_O_ang": 1.47, "its_most_changed_bonds_free_and_adsorbed_ang": {"Ga–C": [[1.971, 2.37], [1.971, 1.988], [1.971, 1.985]]}, "angles_free_and_adsorbed_deg": {"at its bonded Ga": [[119.9, 120.0, 120.0], [101.1, 103.1, 127.5]]}, "largest_move_in_the_slab_but_for_H_ang": {"Cu": 1.06}, "shortest_distance_to_its_periodic_images_ang": 5.45}, "parts_of_the_energy_eV": {"straining_the_slab": 0.73, "straining_the_adsorbate": 1.75, "between_its_periodic_images_without_the_slab": -0.01, "joining_the_two_in_those_shapes": -4.52}, "rVV10's_term_within_the_whole_eV": -0.69, "bader_charges_e": {"net_on_the_adsorbate's_atoms": 0.17, "at_its_closest_bonds_before_and_after": {"adsorbate C (which had bonds to 1 C, 2 H and 1 Ga)": [-0.36, -0.34], "surface Cu (which had bonds to 1 O)": [0.33, 0.41], "adsorbate Ga (which had bonds to 3 C)": [1.26, 1.32], "surface O (which had bonds to 3 Cu)": [-1.07, -1.18]}}, "dipole_of_the_free_adsorbate_debye": 0.01, "shift_of_the_vacuum_level_on_adsorption_eV": -0.4, "other_relaxed_structures": [{"binding": "4 of its H are each bonded to 1 Cu of the surface; 3 of its C are each bonded to 1 Cu of the surface; its Ga is bonded to 1 O of the surface.", "closest_bonds": ["adsorbate H (which had bonds to 1 C) to surface Cu (which had bonds to 1 O), 1.73 Å", "adsorbate C (which had bonds to 1 C and 3 H) to surface Cu (which had bonds to 1 O), 2.23 Å"], "energy_from_the_same_zero_eV": -2.04}], "structure": {"about": "In Å, from the slab's nearest atom, with z along the outward normal.", "cell_ang": [[11.965, 0.0, 0.0], [-5.982, 10.362, 0.0], [0.0, 0.0, 30.0]], "adsorbate": ["Ga -1.74 -0.97 1.70", "C -2.23 -3.85 2.18", "C -1.20 -2.74 2.42", "H -1.93 -4.80 2.63", "H -3.22 -3.59 2.56", "H -2.35 -4.05 1.10", "H -0.23 -3.04 2.01", "H -1.04 -2.61 3.50", "C -2.68 1.71 2.72", "C -3.11 0.27 2.43", "H -2.21 2.17 1.85", "H -3.53 2.33 3.00", "H -1.96 1.76 3.54", "H -3.50 -0.20 3.34", "H -3.94 0.26 1.72", "C 1.59 -0.43 2.32", "C 0.28 0.25 1.93", "H 1.52 -1.52 2.32", "H 2.40 -0.18 1.62", "H 1.92 -0.11 3.31", "H 0.41 1.34 1.81", "H -0.39 0.20 2.81"], "nearest_atoms_of_the_slab": ["Cu 0.00 0.00 0.00", "O -2.65 -1.44 -0.08", "O 0.72 3.09 0.25", "Cu 3.74 -0.54 -0.42", "O -2.64 2.16 -0.80", "O 3.60 -2.20 0.29", "Cu -0.89 2.68 -0.47", "Cu -2.66 0.31 -0.69", "Cu -4.00 -2.58 -0.50", "Cu -1.16 -2.35 -0.71", "Cu -2.58 -6.09 -0.84", "O 0.35 -3.40 -0.78", "Cu 2.19 2.25 -0.36", "Cu 2.04 -2.79 -0.38", "Cu -4.22 2.95 -0.31", "O 3.68 1.27 -0.81", "Cu 0.29 -5.17 -0.28", "Cu -5.79 -0.96 -0.90", "O -2.48 -4.89 -2.30", "O -5.31 -3.82 -0.80", "Cu -5.13 -5.61 -0.41", "O -5.75 3.54 0.43", "O 0.54 0.09 -1.84"]}}, "orbital_levels_from_the_vacuum_eV": {"about": "A thin slab's edges differ from a thick crystal's, and may be those of either face. An empty level within 1.2 eV of the vacuum is left out.", "r²SCAN+rVV10": {"free_adsorbate": {"highest_filled": -5.84}, "clean_slab_on_the_mesh": {"highest_filled": -5.03, "lowest_empty": -4.17}, "with_the_adsorbate_on_the_mesh": {"highest_filled": -4.63, "lowest_empty": -3.72, "shares_of_those_on_the_adsorbate": [0.0, 0.01]}}, "HSE06": {"free_adsorbate": {"highest_filled": -6.43}, "clean_slab_on_the_mesh": {"highest_filled": -5.62, "lowest_empty": -3.61}, "with_the_adsorbate_on_the_mesh": {"highest_filled": -5.33, "lowest_empty": -3.25, "shares_of_those_on_the_adsorbate": [0.01, 0.02]}}}, "notes_on_the_results": {"doubts": ["It counts as whole, but has 1 Ga–C bond stretched by over 18%, and so has gone part of the way to a reaction."]}, "runs_below": "They are those on the slab with its adsorbate, and any that ran out of memory. The references' had like inputs, and are left out with their warnings. The first steps were stopped after six on purpose, which the DFT code can call a failure.", "run_times": ["relaxations with a learned potential, and not DFT, 2 runs (118 atoms): 29 to 58 s each on one shared H100.", "search for poses with the learned potential PET-MAD-S 1.6.0 and D3, 2 runs (118 atoms): 1,448 to 1,642 s each on 16 vCPUs (AMD EPYC).", "r²SCAN+rVV10 first steps from several poses in the DFT code, 7 runs (118 atoms): 247 to 1,349 s each on 8 vCPUs (AMD EPYC, Intel Xeon).", "r²SCAN+rVV10 relaxation, 9 runs (118 atoms): 97 to 438 s each on 8 vCPUs (AMD EPYC, Intel Xeon).", "r²SCAN+rVV10 single point, 3 runs (118 atoms): 234 to 591 s each on 8 vCPUs (AMD EPYC, Intel Xeon).", "run in the DFT code that needed more memory, 3 runs: 938 to 1,565 s each on 8 vCPUs (AMD EPYC, Intel Xeon).", "r²SCAN+rVV10 single point (118 atoms): 162 s on 16 vCPUs (AMD EPYC).", "rev-vdW-DF2 and RPBE single points, 2 runs (118 atoms): 62 to 78 s each on 8 vCPUs (AMD EPYC).", "HSE06 single point, 2 runs (118 atoms): 992 to 1,226 s each on 8 vCPUs (AMD EPYC, Intel Xeon).", "ωB97M-V single point, 2 runs (118 atoms): 1,658 to 3,162 s each on 16 vCPUs (AMD EPYC, Intel Xeon)."]}